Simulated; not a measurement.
{"formula": "Ag2PtF8", "space_group": "C2/m", "property": "phonon spectrum", "method": {"name": "harmonic phonons by finite displacements in r²SCAN", "program": "Our DFT code for the forces and phonopy 4.13 for the interpolation, with our own scripts for the force constants and sums", "known_error": "In our tests of r²SCAN, 11 of 136 crystals with a measured structure had an imaginary mode, and in 7 crystals whose lowest mode was at 20i to 73i cm⁻¹, VASP's lay within 9 cm⁻¹ of it."}, "notes": ["The force constants are from frozen waves at 8 distinct wavevectors, on a superlattice that is at least 9 Å across.", "Its magnetic state has less symmetry than its space group, as has any distortion that comes with it, which can split modes, and where it makes two kinds of one named point, the softer is listed.", "The zone's boundary is listed only where a wave doubles the cell.", "The dispersion's lines are in the reciprocal axes of the conventional cell, and run from Γ up to the wave that doubles the primitive cell. A point with * is interpolated, which is least sure for the lowest branches, and can make a real mode imaginary. On a superlattice under 10 Å across, a low mode with * can be off by half or more, as one was in our test of HfVGe. The moments make some equivalent directions unlike. Each line is only one of those, and its indices don't say which. Without the LO–TO splitting, its longitudinal modes may be too low at ζ = 0, and any interpolated point is less sure.", "A negative frequency is an imaginary one.", "Wavevectors q are in the reciprocal axes of the conventional cell.", "The values leave out spin–orbit coupling.", "The remaining notes are on the crystal's structure and ground state.", "r²SCAN can choose the wrong magnetic order, or give one to a crystal that really has none."], "caution": "Some of these results are doubtful; see the notes after them.", "structure": {"cell": {"a": 9.075, "b": 7.23, "c": 4.634, "beta": 83.16}, "sites": [["Ag", "4i", 0.3592, 0, 0.2701], ["Pt", "2a", 0, 0, 0], ["F", "4i", 0.126, 0, 0.3096], ["F", "4i", 0.415, 0, 0.754], ["F", "8j", 0.132, 0.1856, 0.809]], "relaxed_in": "r²SCAN", "starting_structure": "a calculated one from the Alexandria database"}, "values": {"has_imaginary_modes": true, "most_imaginary_frequency_cm-1": -63, "most_imaginary_at": "q = (1/2, 1/2, 1/2)", "highest_frequency_cm-1": 592, "optical_frequencies_at_gamma_cm-1": [43, 63, 94, 101, 113, 120, 132, 139, 161, 170, 173, 206, 221, 230, 239, 239, 259, 279, 296, 297, 337, 365, 411, 413, 539, 551, 554, 565, 569, 586], "frequencies_at_zone_boundary_cm-1": {"q = (1/2, 1/2, 1/2)": [-63, 13, 60, 76, 77, 83, 104, 119, 125, 138, 142, 146, 152, 158, 169, 207, 208, 233, 242, 247, 253, 275, 308, 314, 374, 416, 430, 541, 556, 560, 560, 571, 587], "q = (0, 0, 1/2)": [-36, 17, 34, 70, 74, 83, 102, 106, 128, 147, 154, 163, 164, 179, 193, 200, 207, 211, 242, 249, 254, 281, 298, 308, 384, 416, 427, 538, 548, 558, 567, 575, 586], "q = (1, 0, 1/2)": [-25, 43, 60, 79, 81, 88, 109, 118, 125, 137, 138, 142, 152, 161, 190, 202, 204, 210, 248, 248, 255, 277, 305, 310, 378, 416, 430, 540, 549, 559, 567, 569, 586], "q = (1/2, 1/2, 0)": [25, 33, 69, 77, 84, 88, 103, 104, 108, 137, 139, 147, 160, 161, 193, 222, 228, 245, 250, 261, 270, 297, 310, 339, 358, 412, 420, 550, 555, 558, 562, 584, 586], "q = (1, 0, 0)": [26, 36, 39, 47, 67, 97, 111, 116, 122, 126, 131, 150, 167, 172, 193, 230, 230, 242, 243, 264, 277, 295, 302, 339, 356, 413, 418, 550, 550, 566, 567, 572, 587]}, "dispersion_cm-1": {"(ζ, 0, 0)": {"ζ = 0": [0, 0, 0, 43, 63, 94, 101, 113, 120, 132, 139, 161, 170, 173, 206, 221, 230, 239, 239, 259, 279, 296, 297, 337, 365, 411, 413, 539, 551, 554, 565, 569, 586], "ζ = 1/2*": [22, 30, 41, 61, 74, 80, 105, 110, 122, 129, 139, 141, 163, 178, 201, 226, 231, 239, 244, 264, 278, 292, 302, 339, 358, 407, 422, 544, 548, 559, 569, 574, 585], "ζ = 1": [26, 36, 39, 47, 67, 97, 111, 116, 122, 126, 131, 150, 167, 172, 193, 230, 230, 242, 243, 264, 277, 295, 302, 339, 356, 413, 418, 550, 550, 566, 567, 572, 587]}, "(0, ζ, 0)": {"ζ = 0": [0, 0, 0, 43, 63, 94, 101, 113, 120, 132, 139, 161, 170, 173, 206, 221, 230, 239, 239, 259, 279, 296, 297, 337, 365, 411, 413, 539, 551, 554, 565, 569, 586], "ζ = 1/6*": [-3, 9, 28, 41, 70, 95, 103, 111, 119, 131, 141, 160, 171, 172, 200, 221, 229, 240, 242, 260, 277, 297, 299, 337, 365, 412, 412, 541, 553, 554, 562, 573, 587], "ζ = 1/2*": [18, 27, 33, 79, 85, 93, 103, 110, 119, 128, 144, 156, 160, 175, 176, 224, 228, 241, 250, 261, 270, 300, 306, 338, 363, 413, 416, 554, 554, 555, 564, 578, 590], "ζ = 1": [26, 36, 39, 47, 67, 97, 111, 116, 122, 126, 131, 150, 167, 172, 193, 230, 230, 242, 243, 264, 277, 295, 302, 339, 356, 413, 418, 550, 550, 566, 567, 572, 587]}, "(0, 0, ζ)": {"ζ = 0": [0, 0, 0, 43, 63, 94, 101, 113, 120, 132, 139, 161, 170, 173, 206, 221, 230, 239, 239, 259, 279, 296, 297, 337, 365, 411, 413, 539, 551, 554, 565, 569, 586], "ζ = 1/4*": [9, 18, 48, 55, 63, 80, 93, 111, 122, 143, 146, 164, 167, 180, 202, 209, 220, 237, 238, 253, 263, 280, 298, 321, 377, 413, 421, 540, 549, 557, 568, 569, 588], "ζ = 1/2": [-36, 17, 34, 70, 74, 83, 102, 106, 128, 147, 154, 163, 164, 179, 193, 200, 207, 211, 242, 249, 254, 281, 298, 308, 384, 416, 427, 538, 548, 558, 567, 575, 586]}}, "density_of_states": {"bin_width_cm-1": 40, "percent_of_modes": [4, 9, 11, 12, 9, 8, 11, 5, 2, 3, 6, 0, 0, 8, 10], "percent_imaginary": 1.3}, "mean_frequency_cm-1": null, "zero_point_energy_meV_per_atom": null, "vibrational_entropy_J_per_K_mol_atoms": null, "isochoric_heat_capacity_J_per_K_mol_atoms": null}, "ground_state": {"method": "r²SCAN", "program": "our DFT code", "energy_above_hull_meV_per_atom": 42, "magnetic_order": "antiferromagnetic"}, "notes_on_the_results": {"notes": ["No Born charges could be had, so the LO–TO splitting is left out near Γ, and the top of each band of modes may be too low. So may the highest frequency, and any gap between the bands may be too wide or not be real.", "There are imaginary modes at 4 of the 8 wavevectors that were calculated. The lowest calculated mode is 63i cm⁻¹ at q = (1/2, 1/2, 1/2). It has 52% of its kinetic energy on F and 48% on Pt. F moves furthest. So the crystal would distort at 0 K, unless zero-point motion prevents it. Heat can make such a structure stable, which harmonic phonons can't show.", "The sums over the modes don't count as values, since they need every mode to be real. With every imaginary mode, which is 1.3% of all, taken as a real one of the same size, the sums over the zone give a mean frequency of 259 cm⁻¹, a zero-point energy of 48.2 meV per atom, and at 298 K an entropy of 28.7 and a heat capacity of 21.2 J/(K·mol of atoms). The lowest gap in the spectrum runs from 339 to 356 cm⁻¹.", "The forces are those of its calculated antiferromagnetic order at 0 K.", "The remaining notes are on the crystal's structure and ground state.", "Without a U, the gap in r²SCAN of a compound with moments on an open d shell can be several times too narrow."]}, "run_times": {"this_property": ["Our DFT code, r²SCAN single point, 163 runs (spin-polarised): from 26 s (22 atoms, 192 k-points) to 2.5 min (44 atoms, 96 k-points) on 16 vCPUs, summing to 3.4 h.", "Our DFT code, PBEsol+U single point, 4 runs (22 atoms, spin-polarised): from 10 s (18 k-points, light settings) to 17 s (32 k-points) on 4 vCPUs (AMD EPYC), summing to 48 s.", "Our DFT code, PBEsol+U single point (22 atoms, 324 k-points, spin-polarised): 59 s on 16 vCPUs (AMD EPYC).", "Our DFT code, PBEsol+U search for the lowest filling of the orbitals, 2 runs (22 atoms, 8 k-points, spin-polarised, light settings): 7 to 9 s each on 4 vCPUs (AMD EPYC).", "Our DFT code, PBEsol+U relaxation, 2 runs (22 atoms, spin-polarised): 18 s (140 k-points, 2 steps) and 27 s (64 k-points, 9 steps) on 16 vCPUs (AMD EPYC).", "Our DFT code, PBEsol+U single point with band energies, 2 runs (22 atoms, 324 k-points, spin-polarised): 38 s (bands at 45 k-points) and 67 s (bands at 355 k-points) on 16 vCPUs (AMD EPYC).", "phonopy, phonon spectrum and thermal properties from given force constants (11 atoms): 2 s on 4 vCPUs (AMD EPYC).", "phonopy, phonon density of states from given force constants (11 atoms): 2 s on 4 vCPUs (AMD EPYC).", "phonopy, phonon dispersion from given force constants (11 atoms): 2 s on 4 vCPUs (AMD EPYC).", "Together these used 55 vCPU-hours."]}}